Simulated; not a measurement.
{"formula": "Ca3Cu2O4I2", "space_group": "I4/mmm", "property": "one free layer's structure and bands, and the energy to peel it off the crystal", "method": {"name": "r²SCAN+rVV10, with HSE06 for the gap that is marked so", "program": "dft", "known_error": "Layers with moments or a Hubbard U are all but untested against measurement, and in our tests of r²SCAN+rVV10 on others its exfoliation energies lay within the wide scatter of measurements for three crystals and 35% under the one measurement for a fourth, the gaps of 11 monolayers were on average a fifth narrower than tunnelling spectra give on a substrate (which itself narrows them), and the ionisation energies of three dichalcogenides were within 0.15 eV of the usual values on a substrate, so that with the narrow gaps their affinities came out 0.4 to 0.6 eV too large, while wide-gap BN's ionisation energy was 1.5 eV too small. Those tests were all without HSE06."}, "notes": ["The gap is called direct or indirect in the zone of the layer's magnetic cell.", "The layer's other figures leave out spin–orbit coupling.", "The free layer keeps the order of spins that it has within the crystal, and no other was tried.", "The shortest contact between the crystal's layers is I–I.", "The layer was relaxed with about 14 Å of vacuum between its images, keeping its symmetry, and wasn't tested for distortions or unstable vibrations. Its cell is converged to about 0.3% by its stress, with any steps made between relaxations in fixed cells.", "The space group and the ground state are the bulk crystal's, as are the sizes of the errors in the later notes, though their warnings about the method hold for the layer too.", "The remaining notes are on the crystal's structure and ground state.", "Without a U, the gap in r²SCAN+rVV10 of a compound with moments on an open d shell can be several times too narrow.", "r²SCAN+rVV10 can choose the wrong magnetic order, or give one to a crystal that really has none."], "caution": "Some of these results are doubtful; see the notes after them.", "structure": {"free_layer": {"layer_group_in_its_standard_setting": "p4/mmm", "cell": {"a": 5.48, "b": 5.48, "gamma": 90.0}, "columns": ["element", "x", "y", "height_Å", "moment_within_its_sphere_μB"], "atoms": [["Ca", 0.0, 0.0, -3.083, 0.0], ["Ca", 0.5, 0.5, -3.083, 0.0], ["Ca", 0.0, 0.0, 0.0, 0.0], ["Ca", 0.5, 0.5, 0.0, 0.0], ["Ca", 0.0, 0.0, 3.083, 0.0], ["Ca", 0.5, 0.5, 3.083, 0.0], ["Cu", 0.0, 0.5, -1.554, -0.49], ["Cu", 0.5, 0.0, -1.554, 0.49], ["Cu", 0.0, 0.5, 1.554, 0.49], ["Cu", 0.5, 0.0, 1.554, -0.49], ["O", 0.25, 0.25, -1.578, 0.0], ["O", 0.25, 0.75, -1.578, 0.0], ["O", 0.75, 0.25, -1.578, 0.0], ["O", 0.75, 0.75, -1.578, 0.0], ["O", 0.25, 0.25, 1.578, 0.0], ["O", 0.25, 0.75, 1.578, 0.0], ["O", 0.75, 0.25, 1.578, 0.0], ["O", 0.75, 0.75, 1.578, 0.0], ["I", 0.0, 0.5, -4.787, 0.01], ["I", 0.5, 0.0, -4.787, -0.01], ["I", 0.0, 0.5, 4.787, -0.01], ["I", 0.5, 0.0, 4.787, 0.01]], "relaxed_in": "r²SCAN+rVV10"}, "bulk_crystal": {"cell": {"a": 3.875, "c": 25.627}, "sites": [["Ca", "2a", 0, 0, 0], ["Ca", "4e", 0, 0, 0.1202], ["Cu", "4e", 0, 0, 0.4394], ["O", "8g", 0, 0.5, 0.0615], ["I", "4e", 0, 0, 0.3135]], "relaxed_in": "r²SCAN+rVV10", "starting_structure": "a calculated one, made by putting other elements into a structure from the Materials Project or the Crystallography Open Database and relaxing it with the learned potential PET-OMat"}}, "values": {"exfoliation_energy_meV_per_Å2": 16.9, "exfoliation_energy_meV_per_atom": 23, "layer_band_gap_eV": 0.51, "layer_gap_is_direct": false, "layer_least_direct_gap_eV": 0.7, "layer_valence_top_at": "X", "layer_conduction_bottom_at": "M", "layer_band_gap_hse06_eV": 2.15, "layer_band_gap_with_spin_orbit_eV": 0.5, "layer_ionisation_energy_eV": 6.26, "layer_electron_affinity_eV": 5.76, "layer_magnetic_order": "antiferromagnetic", "layer_thickness_between_outermost_nuclei_Å": 9.57, "layer_strain_when_freed_percent": 0.0, "layer_spacing_in_the_crystal_Å": 12.81, "shortest_contact_between_layers_Å": 4.25}, "ground_state": {"method": "r²SCAN+rVV10", "program": "dft", "energy_above_hull_meV_per_atom": 0, "magnetic_order": "antiferromagnetic"}, "notes_on_the_results": {"notes": ["Where the edges lie is less sure than the gap, since other valleys may come close.", "In HSE06, by the DFT code, at the same positions and without spin–orbit coupling, the layer's gap is 2.15 eV. The crystal's gap in HSE06 is 2.18 eV.", "In the DFT code's r²SCAN+rVV10, the layer's gap is 0.50 eV with spin–orbit coupling and 0.51 eV without. The run with the coupling was started with the spins along the layer's normal.", "The cell given is the layer's magnetic one, with 2 times the area of its chemical cell."]}, "run_times": {"this_property": ["r²SCAN+rVV10 single point, 4 runs (22 atoms, spin-polarised): from 9 s (36 k-points, cell with vacuum) to 19 s (108 k-points) on 16 vCPUs (AMD EPYC), summing to 60 s.", "r²SCAN+rVV10 relaxation in a fixed cell, 2 runs (22 atoms, 36 k-points, spin-polarised, cell with vacuum): 22 s (4 steps) and 25 s (5 steps) on 16 vCPUs (AMD EPYC).", "r²SCAN+rVV10 single point with band energies, 13 runs (22 atoms, spin-polarised, cell with vacuum): from 16 s (36 k-points, bands at 6 k-points) to 43 s (32 k-points, bands at 11 k-points) on 16 vCPUs, summing to 5.9 min.", "HSE06 single point with band energies (22 atoms, 16 k-points, bands at 2 k-points, spin-polarised, cell with vacuum): 57 s on 32 vCPUs (AMD EPYC).", "HSE06 single point with band energies (22 atoms, 36 k-points, bands at 6 k-points, spin-polarised): 99 s on 16 vCPUs (AMD EPYC).", "r²SCAN+rVV10+SOC single point with band energies (22 atoms, 32 k-points, bands at 11 k-points, cell with vacuum): 60 s on 16 vCPUs (AMD EPYC).", "Together these used 3.3 vCPU-hours."]}}